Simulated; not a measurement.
{"formula": "Na2In2SiS6", "space_group": "Cc", "property": "large polarons", "method": {"name": "r²SCAN, by Fröhlich's model and Feynman's solution of it, from the band masses, the Born charges and the vibrations at Γ", "program": "dft", "known_error": "In our tests on six simple semiconductors and halides, the electrons' coupling lay within 20% of the value that follows from measurements in five (listed by Devreese, arXiv:cond-mat/0004497) and was half of it in CuCl (whose measured phonon we took from memory), and holes, edges of d or f bands and compounds of Pb, Bi or Po weren't tested."}, "notes": ["Spin–orbit coupling is left out. Where an edge is made of the levels of In, other than s levels, it can change that carrier's mass severalfold, and the other values change with the mass.", "Masses are in electron masses, at the polar phonons' energy from each band edge, and α is the Fröhlich coupling. The model leaves out short-range forces, which can trap a carrier whatever its α.", "Here k is in the reciprocal vectors of the cell that is given.", "The remaining notes are on the crystal's structure and ground state.", "The gap in r²SCAN is typically 20 to 30% too narrow, by our tests."], "structure": {"cell": {"a": 12.023, "b": 7.901, "c": 12.318, "beta": 108.26}, "sites": [["Na", "4a", 0, 0.0718, 0], ["Na", "4a", 0.2199, 0.2915, 0.6811], ["In", "4a", 0.0433, 0.4116, 0.3175], ["In", "4a", 0.3606, 0.0524, 0.0157], ["Si", "4a", 0.2978, 0.2176, 0.2592], ["S", "4a", 0.0235, 0.279, 0.4901], ["S", "4a", 0.2235, 0.0071, 0.3188], ["S", "4a", 0.2243, 0.2354, 0.079], ["S", "4a", 0.256, 0.4432, 0.3359], ["S", "4a", 0.421, 0.2045, 0.6333], ["S", "4a", 0.4841, 0.2181, 0.3083]], "relaxed_in": "r²SCAN", "starting_structure": "a measured one from the Crystallography Open Database"}, "values": {"electron_frohlich_coupling": 1.53, "electron_polaron_binding_meV": 47, "electron_polaron_mass_m_e": 0.53, "hole_frohlich_coupling": null, "hole_polaron_binding_meV": null, "hole_polaron_mass_m_e": null, "mean_longitudinal_polar_phonon_meV": 30}, "ground_state": {"method": "r²SCAN", "program": "dft", "energy_above_hull_meV_per_atom": 0, "magnetic_order": "none"}, "notes_on_the_results": {"notes": ["ε∞ is 4.16 and ε₀ is 7.64, and 1/ε∞ − 1/ε₀, as a mean over directions, is 0.109. The longitudinal polar modes that screen most lie between 13 and 68 meV. One mean stands for them only roughly.", "Electrons, at Γ: the conductivity mass is 0.40, and α uses ⟨√m⟩² = 0.40. Summed over the polar modes, α is 1.53, and with a mean phonon of 30 meV the length √(ħ/2mω) is 17.7 Å. The polaron is bound by 47.4 meV, and its mass is 0.53.", "Holes, at Γ: the conductivity mass is 1.9, and α uses ⟨√m⟩² = 2.5, over 2 bands. Summed over the polar modes, α is 3.81, and with a mean phonon of 30 meV the length √(ħ/2mω) is 7.2 Å. The polaron is bound by 122 meV, and its mass is 6.6. With the band's anisotropy, the coupling is taken to add to the polaron's mass as α = 4.74 would in a round band. The bands' mixing, which is left out, would make the polaron heavier. By direction and band, the masses run from about 0.84 to 7.0 or more, so one mass stands for them only roughly. None of these numbers for the holes counts as a value, since in r²SCAN another valley at the zone-boundary point k = (1, 0, 0), or a flat stretch of the band, lies within 0.05 eV of their edge, and the model leaves that out."]}, "run_times": {"this_property": ["r²SCAN DFPT Γ-point phonons, permittivity and Born charges with their ground state (22 atoms, 30 k-points, further k-points of its own for the field's response): 7 s on one H100 GPU.", "r²SCAN single point with band energies (22 atoms, 24 k-points, bands at 105 k-points): 48 s on 16 vCPUs (Intel Xeon).", "r²SCAN single point with band energies, 2 runs (22 atoms, 24 k-points): 12 s (bands at 20 k-points) and 16 s (bands at 14 k-points) on 16 vCPUs.", "r²SCAN single point with band energies (22 atoms, 24 k-points, bands at 5 k-points): 28 s on 4 vCPUs (Intel Xeon).", "Together these used 22 vCPU-minutes and 7 s of an H100."]}}